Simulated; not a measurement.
{"formula": "LaAgSb2", "space_group": "P4/nmm", "property": "cell", "units": {"volume": "Å³ per atom", "a": "Å", "c": "Å"}, "notes": ["A calculated cell leaves out zero-point and thermal expansion, unless its method names them.", "The starting structure is a calculated one from the Materials Project, with 8 atoms in the primitive cell.", "A method without structure_from relaxed the crystal itself. Its time sums all of its runs on this crystal, with any search of magnetic orders. A method with structure_from starts from that ground state, whose runs its time leaves out, and so does one with relaxed_again_from, which then relaxes the crystal by its own method. Runs on elements and free atoms, which many crystals share, are mostly left out too. Machines differ, so like runs' times can differ severalfold. K-points are counted before symmetry."], "calculated": {"the local density approximation": [{"method": "LDA", "program": "our DFT code", "values": {"volume": 24.87, "a": 4.344, "c": 10.546}, "vCPU_hours": 0.066, "longest_run": "Our DFT code, LDA single point with band energies (8 atoms, 256 k-points, bands at 115 k-points): 14 s on 4 vCPUs (AMD EPYC)"}], "GGAs": [{"method": "AM05", "program": "VASP 6.6.1", "values": {"volume": 25.52, "a": 4.379, "c": 10.648}}, {"method": "BLYP", "program": "our DFT code", "values": {"volume": 29.02, "a": 4.512, "c": 11.404}, "vCPU_hours": 0.18, "longest_run": "Our DFT code, BLYP single point with band energies (8 atoms, 196 k-points, bands at 63 k-points): 28 s on 4 vCPUs (Intel Xeon)"}, {"method": "PBE", "program": "our DFT code", "values": {"volume": 26.91, "a": 4.435, "c": 10.945}, "vCPU_hours": 0.077, "longest_run": "Our DFT code, PBE single point with band energies (8 atoms, 200 k-points, bands at 121 k-points): 13 s on 4 vCPUs (AMD EPYC)"}, {"method": "PBEsol", "program": "our DFT code", "values": {"volume": 25.52, "a": 4.379, "c": 10.65}, "vCPU_hours": 0.1, "longest_run": "Our DFT code, PBEsol single point with band energies (8 atoms, 256 k-points, bands at 121 k-points): 48 s on 4 vCPUs (Intel Xeon)"}, {"method": "revPBE", "program": "our DFT code", "values": {"volume": 27.51, "a": 4.459, "c": 11.073}, "vCPU_hours": 0.15, "longest_run": "Our DFT code, revPBE single point (8 atoms, 144 k-points, spin-polarised, light settings): 20 s on 4 vCPUs (Intel Xeon)"}, {"method": "RPBE", "program": "our DFT code", "values": {"volume": 27.76, "a": 4.468, "c": 11.124}, "vCPU_hours": 0.14, "longest_run": "Our DFT code, RPBE single point (8 atoms, 144 k-points, spin-polarised, light settings): 20 s on 4 vCPUs (Intel Xeon)"}, {"method": "PBEsol, at 300 K with vibrations, on the crystal relaxed again in that", "program": "Our DFT code; the learned potential PET-MAD; the learned potential PET-OMat", "relaxed_again_from": "r²SCAN+rVV10", "calculation": "quasi-harmonic phonons", "notes": ["Learned potentials only chose its wavevectors and screened its stability."], "values": {"volume": 25.86}, "details": {"volume": "and 25.53 without them"}, "vCPU_hours": 2.5, "longest_run": "Our DFT code, PBEsol single point (32 atoms, 48 k-points): 1.9 min on 16 vCPUs (Intel Xeon)"}], "GGAs with dispersion forces": [{"method": "BEEF-vdW", "program": "VASP 6.6.1", "values": {"volume": 27.49, "a": 4.476, "c": 10.976}}, {"method": "optB86b-vdW", "program": "VASP 6.6.1", "values": {"volume": 26.19, "a": 4.413, "c": 10.76}}, {"method": "optB88-vdW", "program": "VASP 6.6.1", "values": {"volume": 26.88, "a": 4.439, "c": 10.912}}, {"method": "PBE+D3", "program": "our DFT code", "values": {"volume": 25.6, "a": 4.387, "c": 10.644}, "vCPU_hours": 0.068, "longest_run": "Our DFT code, PBE+D3 single point with band energies (8 atoms, 256 k-points, bands at 121 k-points): 13 s on 4 vCPUs (AMD EPYC)"}, {"method": "rev-vdW-DF2", "program": "VASP 6.6.1", "values": {"volume": 26.32, "a": 4.419, "c": 10.783}}, {"method": "revPBE+D3", "program": "our DFT code", "values": {"volume": 25.08, "a": 4.362, "c": 10.543}, "vCPU_hours": 0.11, "longest_run": "Our DFT code, revPBE+D3 single point with band energies (8 atoms, 256 k-points, bands at 115 k-points): 46 s on 4 vCPUs (Intel Xeon)"}, {"method": "rVV10", "program": "VASP 6.6.1", "values": {"volume": 27.6, "a": 4.49, "c": 10.954}}, {"method": "vdW-DF-cx", "program": "VASP 6.6.1", "values": {"volume": 25.71, "a": 4.393, "c": 10.66}}, {"method": "vdW-DF2", "program": "VASP 6.6.1", "values": {"volume": 30.02, "a": 4.598, "c": 11.361}}, {"method": "vdW-DF3-opt2", "program": "VASP 6.6.1", "values": {"volume": 26.2, "a": 4.415, "c": 10.756}}], "meta-GGAs": [{"method": "LAK", "program": "VASP 6.6.1", "values": {"volume": 28.62, "a": 4.477, "c": 11.419}}, {"method": "MS2", "program": "VASP 6.6.1", "values": {"volume": 25.88, "a": 4.39, "c": 10.743}}, {"method": "revTPSS", "program": "VASP 6.6.1", "values": {"volume": 25.8, "a": 4.398, "c": 10.67}}, {"method": "r²SCAN", "program": "our DFT code", "values": {"volume": 26.88, "a": 4.404, "c": 11.087}, "vCPU_hours": 0.14, "longest_run": "Our DFT code, r²SCAN relaxation (8 atoms, 196 k-points, 5 steps): 13 s on 4 vCPUs (AMD EPYC)"}, {"method": "r²SCAN", "program": "VASP 6.6.1", "values": {"volume": 26.91, "a": 4.404, "c": 11.1}}, {"method": "r²SCAN+D3", "program": "our DFT code", "values": {"volume": 26.29, "a": 4.379, "c": 10.965}, "vCPU_hours": 0.14, "longest_run": "Our DFT code, r²SCAN+D3 relaxation (8 atoms, 196 k-points, 6 steps): 14 s on 4 vCPUs (AMD EPYC)"}, {"method": "r²SCAN+D4", "program": "our DFT code", "values": {"volume": 26.51, "a": 4.389, "c": 11.011}, "vCPU_hours": 0.14, "longest_run": "Our DFT code, r²SCAN+D4 relaxation (8 atoms, 196 k-points, 5 steps): 15 s on 4 vCPUs (AMD EPYC)"}, {"method": "r²SCAN+rVV10", "program": "our DFT code", "values": {"volume": 26.41, "a": 4.388, "c": 10.976}, "vCPU_hours": 0.24, "longest_run": "Our DFT code, r²SCAN+rVV10 single point (8 atoms, 144 k-points, spin-polarised, light settings): 16 s on 4 vCPUs (AMD EPYC)"}, {"method": "SCAN", "program": "VASP 6.6.1", "values": {"volume": 26.38, "a": 4.394, "c": 10.931}}, {"method": "r²SCAN+rVV10, at 300 K with vibrations", "program": "Our DFT code; the learned potential PET-MAD; the learned potential PET-OMat", "structure_from": "r²SCAN+rVV10", "calculation": "quasi-harmonic phonons", "notes": ["Learned potentials only chose its wavevectors and screened its stability."], "values": {"volume": 26.76}, "details": {"volume": "and 26.41 without them"}, "vCPU_hours": 3.3, "longest_run": "Our DFT code, r²SCAN+rVV10 single point (32 atoms, 48 k-points): 2.7 min on 16 vCPUs (AMD EPYC)"}], "hybrid functionals": [{"method": "B3LYP", "program": "our DFT code", "values": {"volume": 28.23, "a": 4.452, "c": 11.393}, "vCPU_hours": 1.0, "longest_run": "Our DFT code, B3LYP relaxation (8 atoms, 64 k-points, 5 steps): 3.4 min on 16 vCPUs (AMD EPYC)"}, {"method": "HSE06", "program": "our DFT code", "values": {"volume": 26.56, "a": 4.387, "c": 11.038}, "vCPU_hours": 0.74, "longest_run": "Our DFT code, HSE06 relaxation (8 atoms, 64 k-points, 4 steps): 2.2 min on 16 vCPUs (AMD EPYC)"}, {"method": "HSE06+D3", "program": "our DFT code", "values": {"volume": 24.81, "a": 4.313, "c": 10.67}, "vCPU_hours": 0.77, "longest_run": "Our DFT code, HSE06+D3 relaxation (8 atoms, 64 k-points, 6 steps): 2.2 min on 16 vCPUs (AMD EPYC)"}, {"method": "HSEsol", "program": "our DFT code", "values": {"volume": 25.66, "a": 4.349, "c": 10.853}, "vCPU_hours": 0.77, "longest_run": "Our DFT code, HSEsol relaxation (8 atoms, 64 k-points, 6 steps): 2.5 min on 16 vCPUs (AMD EPYC)"}, {"method": "PBE0", "program": "our DFT code", "values": {"volume": 26.55, "a": 4.386, "c": 11.041}, "vCPU_hours": 0.7, "longest_run": "Our DFT code, PBE0 relaxation (8 atoms, 64 k-points, 4 steps): 2.2 min on 16 vCPUs (AMD EPYC)"}, {"method": "r²SCAN0", "program": "our DFT code", "values": {"volume": 26.64, "a": 4.377, "c": 11.125}, "vCPU_hours": 0.93, "longest_run": "Our DFT code, r²SCAN0 relaxation (8 atoms, 64 k-points, 4 steps): 3.1 min on 16 vCPUs (AMD EPYC)"}, {"method": "r²SCANh", "program": "our DFT code", "values": {"volume": 26.75, "a": 4.389, "c": 11.112}, "vCPU_hours": 1.4, "longest_run": "Our DFT code, r²SCANh relaxation (8 atoms, 64 k-points, 4 steps): 5.0 min on 16 vCPUs (AMD EPYC)"}]}, "without_a_value": [{"methods": ["OFR2 in VASP"], "why": "Our set-up doesn't run it."}, {"methods": ["AFQMC on the volume"], "why": "Our set-up doesn't run it: AFQMC isn't set up for La, for want of an atomic dataset with which its Hartree–Fock and RPA parts are known to be sound."}]}